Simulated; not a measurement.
{"formula": "ZrNiAl", "space_group": "P-62m", "property": "phonon spectrum", "method": {"name": "harmonic phonons by finite displacements in r²SCAN", "program": "Our DFT code for the forces and phonopy 4.13 for the interpolation, with our own scripts for the force constants and sums", "known_error": "In our tests of r²SCAN, 11 of 136 crystals with a measured structure had an imaginary mode, and in 7 crystals whose lowest mode was at 20i to 73i cm⁻¹, VASP's lay within 9 cm⁻¹ of it."}, "notes": ["The force constants are from frozen waves at 6 distinct wavevectors, on a superlattice that is at least 13 Å across. The softest waves were calculated again with more k-points.", "The electrons are smeared by 0.15 eV, which weakens any anomaly that comes from the Fermi surface.", "The zone's boundary is listed only where a wave doubles the cell.", "In a metal an imaginary mode can depend on the functional: in our test on a compound without moments, one of about 70i cm⁻¹ in r²SCAN was a real 75 in PBEsol.", "The k-points can move a metal's low modes far: in our tests a denser mesh raised one by half in one metal, and made a large imaginary one real in another.", "The dispersion's lines are in the reciprocal axes of the conventional cell, and run from Γ up to the wave that doubles the primitive cell. A point with * is interpolated, which is least sure for the lowest branches, and can make a real mode imaginary.", "A negative frequency is an imaginary one."], "caution": "Some of these results are doubtful; see the notes after them.", "structure": {"cell": {"a": 6.882, "c": 3.475}, "sites": [["Zr", "3f", 0.4093, 0, 0], ["Ni", "1a", 0, 0, 0], ["Ni", "2d", "1/3", "2/3", 0.5], ["Al", "3g", 0.7521, 0, 0.5]], "relaxed_in": "r²SCAN", "starting_structure": "a calculated one from the Materials Project"}, "values": {"has_imaginary_modes": true, "most_imaginary_frequency_cm-1": -34, "most_imaginary_at": "L", "highest_frequency_cm-1": 368, "optical_frequencies_at_gamma_cm-1": [145, 145, 145, 148, 148, 158, 164, 164, 170, 176, 178, 178, 198, 198, 205, 290, 290, 293, 293, 303, 320, 320, 330, 332], "frequencies_at_zone_boundary_cm-1": {"L": [-34, 37, 109, 121, 134, 140, 150, 159, 162, 163, 164, 166, 173, 177, 182, 183, 184, 192, 285, 290, 291, 311, 317, 320, 320, 325, 363], "A": [-32, 105, 105, 120, 134, 139, 139, 151, 151, 166, 166, 178, 181, 181, 182, 182, 190, 216, 285, 287, 287, 302, 316, 316, 326, 326, 368], "M": [93, 100, 102, 106, 128, 139, 143, 146, 148, 163, 166, 173, 182, 182, 183, 191, 203, 212, 282, 288, 291, 295, 301, 320, 323, 325, 332]}, "dispersion_cm-1": {"(ζ, 0, 0)": {"ζ = 0": [0, 0, 0, 145, 145, 145, 148, 148, 158, 164, 164, 170, 176, 178, 178, 198, 198, 205, 290, 290, 293, 293, 303, 320, 320, 330, 332], "ζ = 1/4*": [51, 56, 84, 131, 135, 136, 144, 149, 158, 163, 165, 173, 177, 182, 184, 199, 200, 204, 286, 288, 294, 297, 298, 320, 321, 328, 332], "ζ = 1/2": [93, 100, 102, 106, 128, 139, 143, 146, 148, 163, 166, 173, 182, 182, 183, 191, 203, 212, 282, 288, 291, 295, 301, 320, 323, 325, 332]}, "(ζ, ζ, 0)": {"ζ = 0": [0, 0, 0, 145, 145, 145, 148, 148, 158, 164, 164, 170, 176, 178, 178, 198, 198, 205, 290, 290, 293, 293, 303, 320, 320, 330, 332], "ζ = 1/3*": [100, 106, 106, 115, 115, 121, 156, 156, 159, 161, 161, 161, 179, 179, 189, 194, 194, 216, 284, 284, 289, 299, 299, 322, 322, 324, 332], "ζ = 1/2": [93, 100, 102, 106, 128, 139, 143, 146, 148, 163, 166, 173, 182, 182, 183, 191, 203, 212, 282, 288, 291, 295, 301, 320, 323, 325, 332]}, "(0, 0, ζ)": {"ζ = 0": [0, 0, 0, 145, 145, 145, 148, 148, 158, 164, 164, 170, 176, 178, 178, 198, 198, 205, 290, 290, 293, 293, 303, 320, 320, 330, 332], "ζ = 1/4": [92, 92, 111, 121, 135, 135, 150, 153, 153, 159, 159, 160, 176, 176, 182, 188, 188, 200, 290, 290, 294, 311, 311, 318, 319, 319, 355], "ζ = 1/2": [-32, 105, 105, 120, 134, 139, 139, 151, 151, 166, 166, 178, 181, 181, 182, 182, 190, 216, 285, 287, 287, 302, 316, 316, 326, 326, 368]}}, "density_of_states": {"bin_width_cm-1": 20, "percent_of_modes": [0, 1, 1, 3, 3, 5, 9, 12, 17, 14, 2, 0, 0, 0, 12, 10, 8, 2, 1], "percent_imaginary": 0.5}, "mean_frequency_cm-1": null, "zero_point_energy_meV_per_atom": null, "vibrational_entropy_J_per_K_mol_atoms": null, "isochoric_heat_capacity_J_per_K_mol_atoms": null}, "ground_state": {"method": "r²SCAN", "program": "our DFT code", "energy_above_hull_meV_per_atom": 0, "magnetic_order": "none"}, "notes_on_the_results": {"notes": ["There are imaginary modes at 2 of the 6 wavevectors that were calculated. The lowest calculated mode is 34i cm⁻¹ at L. It has 58% of its kinetic energy on Ni and 36% on Zr. Ni moves furthest. So the crystal, as calculated, would distort at 0 K, unless zero-point motion prevents it. Heat can make such a structure stable, which harmonic phonons can't show.", "The sums over the modes don't count as values, since they need every mode to be real. With every imaginary mode, which is 0.5% of all, taken as a real one of the same size, the sums over the zone give a mean frequency of 203 cm⁻¹, a zero-point energy of 37.8 meV per atom, and at 298 K an entropy of 29.0 and a heat capacity of 22.8 J/(K·mol of atoms). The lowest gap in the spectrum runs from 216 to 282 cm⁻¹."]}, "run_times": {"this_property": ["Our DFT code, r²SCAN single point (9 atoms, 1,024 k-points): 34 s on 4 vCPUs (AMD EPYC).", "Our DFT code, r²SCAN single point, 51 runs: from 26 s (9 atoms, 3,456 k-points) to 3.6 min (18 atoms, 1,728 k-points) on 16 vCPUs (AMD EPYC), summing to 1.7 h.", "phonopy, phonon spectrum and thermal properties from given force constants (9 atoms): 3 s on 4 vCPUs (AMD EPYC).", "phonopy, phonon density of states from given force constants (9 atoms): 2 s on 4 vCPUs (AMD EPYC).", "phonopy, phonon dispersion from given force constants (9 atoms): 2 s on 4 vCPUs (AMD EPYC).", "Together these used 27 vCPU-hours."]}}